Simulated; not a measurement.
{"formula": "ScZrF6", "space_group": "Fm-3m", "property": "a calculation that gave no result", "of": {"calculation": "magnetocrystalline anisotropy", "settings": {"functional": "r2SCAN", "self-consistent": false}}, "method": {"name": "magnetocrystalline anisotropy, for the crystal as relaxed in r²SCAN", "program": "dft"}, "notes": ["The remaining notes are on the crystal's structure and ground state.", "Without a U, r²SCAN can turn an insulating oxide or halide with moments into a metal.", "r²SCAN can give a metal moments that are too large, or that the real one lacks, and can choose the wrong order."], "caution": "The crystal's structure or ground state is in some doubt; see the notes after the results.", "structure": {"cell": {"a": 8.253}, "sites": [["Sc", "4a", 0, 0, 0], ["Zr", "4b", 0.5, 0.5, 0.5], ["F", "24e", 0.248, 0, 0]], "relaxed_in": "r²SCAN", "starting_structure": "a calculated one from the Alexandria database"}, "ground_state": {"method": "r²SCAN", "program": "dft", "energy_above_hull_meV_per_atom": 108, "magnetic_order": "ferromagnetic"}, "notes_on_the_results": {"notes": ["No orbital moments are given, since the spins' response to spin–orbit coupling could not be solved. By its cubic symmetry the crystal has no anisotropy of second order.", "The remaining notes are on the crystal's structure and ground state.", "The Sc and Zr ions lie on a symmetry axis and, by a rough count from the net moment, may have their d level partly filled, and no run started from a Jahn–Teller distortion that alternates from ion to ion. So r²SCAN could have missed a gap that needs such a distortion, or an order of the orbitals or charges."]}, "run_times": {"this_calculation": ["r²SCAN single point with force-theorem magnetic anisotropy, stopped by an error (8 atoms, 7×7×7 k-mesh, spin-polarised): 12 s on 16 vCPUs (AMD EPYC)."]}}